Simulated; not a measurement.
{"subject": "Diffusion of one Hf adatom at an A step (with a square microfacet) of Pt(111)", "series": ["Adatoms at an A step (with a square microfacet) of Pt(111), in which the adatom changes", "Hf adatoms at an A step (with a square microfacet) of metals' close-packed faces, in which the substrate's metal changes"], "substrate": "The cell has Pt₈₀ and one adatom, in 11.08 × 11.42 Å at 90°, and is 24.5 Å high. It was cut from the fcc crystal (a = 3.918 Å in PBEsol), with close-packed rows along x, and its lowest 40 atoms are held. The slab is the vicinal (3 2 2) face, whose straight steps have no kinks and lie only four or five rows apart. The clean slab was relaxed in each semilocal method, also from one random shake, which found nothing lower by over 0.02 eV. No other reconstruction was tried, whatever the real face does.", "method": {"PBEsol": "Plane-wave PAW in the DFT code, with a cutoff of 420 eV (the middle of a smooth one), 3 × 3 k-points centred on Γ, Gaussian smearing of 0.15 eV extrapolated to zero, and a dipole correction. Sites and saddles were run without spin, unless a test of each found a lower magnetic state. Each site and saddle is converged to 0.03 eV/Å on DFT's own forces, and each saddle's DFT curvature along its path is negative or nearly zero, unless a doubt says otherwise. Forces had an SCF tolerance of 1e-6 eV an atom, which is looser than the default. Each energy had the default, and the program's search for lower electronic states. In a magnetic slab that search keeps the order of the slab's moments.", "r²SCAN+rVV10": "Converged in the same way at its own lattice constant (+0.2%), with a cutoff of 570 eV. Its points began at PBEsol's, and it had no search of its own for other sites or paths.", "RPBE": "Converged in the same way at its own lattice constant (+1.9%), with a cutoff of 420 eV. Its points began at PBEsol's, and it had no search of its own for other sites or paths.", "search": "The learned potential PET-MAD-S v1.6.0 and then PET-OMAD-S v1.0.0, corrected to this case's 41 PBEsol points, proposed the structures. From 20 unlike places it found 5 sites and traced 4 paths between sites, and 2 exchanges with one surface atom, of which DFT followed the lowest if it came within about 0.6 eV of the hops. Every energy here is DFT's, but which sites a saddle joins, and the stability of each point in other directions, rest on that corrected potential.", "left_out": "The energies have no zero-point or thermal part, and no spin–orbit coupling. The cell is neutral, and the surface has no defects but those named."}, "known_errors": ["Against 5 measured barriers along steps, r²SCAN+rVV10's median error is 35% (0.27 eV), and against 10 measured Ehrlich–Schwoebel barriers it is 0.15 eV (120% of their mean size), with 0.68 eV the worst. PBEsol's are 39% and 136%, and RPBE's 30% and 98%. Always guessing the median measured value would err by 18% and 0.05 eV (44%), so both miss our marks. It was noticed afterwards that one measured descent probably counts from a trap at the step's brink. Counted so, r²SCAN+rVV10's median error falls to 0.10 eV (85%), which still misses. Real steps have kinks, at which descent can be easier. On flat faces, mostly of metals, r²SCAN+rVV10's barriers have a median error of 26% against 87 measurements, which misses our mark of 20%.", "Against 26 measured adsorption energies of metal atoms, nearly all on metals, r²SCAN+rVV10's median error is 26% (0.53 eV; always guessing the measured median gives 15%), and it binds too strongly in 21. That misses our mark of 10%.", "A harder search from other starts, begun on another potential, was made for 7 random cases of this sort (1 slower one had not ended, and may do worse). It changed none of 27 barriers by over 0.03 eV, and 1 more had a value in only one of the searches. Rearranged structures are only met by chance, and it met one over 0.1 eV below the usual search's lowest in none of those cases.", "In 4 random cases at steps, one more layer with a finer k-mesh and more vacuum changed barriers by a mean of 0.02 eV (4% of their mean size) and at most 0.05 eV, and adsorption energies by a mean of 0.01 eV (1% or less of their mean size) and at most 0.01 eV. It changed one case's Ehrlich–Schwoebel barriers by more, from +0.09 to -0.06 eV by a hop, and from -0.07 to -0.16 by exchange. Wider terraces weren't tried. "], "meanings": "An adsorption energy is from the clean slab and the free atom, and is negative where the atom binds. The terrace's hop runs along the step, between the first and second rows behind the edge's own. A barrier for descending counts from the lowest site at the brink, or from the terrace's if the brink has none. An Ehrlich–Schwoebel barrier is the descent's saddle less that of the terrace's hop. In an exchange the adatom takes the place of an atom of the edge, and pushes it out to the step's foot. Exchange on the terrace and along the foot isn't covered, though on some (100) faces it is the terrace's easier move.", "doubts": ["Some of these results are doubtful; see the notes after them."], "energies_eV": {"barrier for hopping on the terrace": {"PBEsol": 0.181, "r²SCAN+rVV10": 0.144, "RPBE": 0.139}, "barrier for hopping along the step's foot": {"PBEsol": 0.814, "r²SCAN+rVV10": 0.776, "RPBE": 0.741}, "barrier for descending by a hop": {"PBEsol": 1.104, "r²SCAN+rVV10": 1.131, "RPBE": 1.03}, "Ehrlich–Schwoebel barrier, by a hop": {"PBEsol": 0.913, "RPBE": 0.893}, "barrier for descending by exchange": {"PBEsol": 0.128, "r²SCAN+rVV10": 0.032, "RPBE": 0.03}, "Ehrlich–Schwoebel barrier, by exchange": {"PBEsol": -0.062, "RPBE": -0.107}, "energy at the step's foot, from the terrace": {"PBEsol": -1.559, "RPBE": -1.372}, "adsorption energy at the step's foot": {"PBEsol": -10.129, "r²SCAN+rVV10": -9.92, "RPBE": -8.713}, "adsorption energy in the rearranged structure": {"PBEsol": -10.328}}, "agreement_between_methods": ["The barrier for hopping along the step's foot spans 0.073 eV among these 3 methods, or 9% of their mean size.", "The adsorption energy at the step's foot spans 1.416 eV among these 3 methods, or 15% of their mean size.", "Of descent by a hop and descent by exchange, descent by exchange is lower in PBEsol, r²SCAN+rVV10 and RPBE.", "They agree on the sign of each energy that more than one of them gives."], "rates_per_second": {"about": "At 25, 100, 250 and 400 °C, for crossing one copy of that saddle from the site that its barrier counts from, by transition-state theory with no tunnelling or recrossing. Every method takes PBEsol's prefactors, which treat the adatom alone, on a held slab, as a quantum harmonic oscillator. The prefactors haven't been checked against measurements, and an error of 0.1 eV in a barrier changes a rate 49-fold at 25 °C and 5.6-fold at 400 °C.", "hopping on the terrace": {"prefactor": "2.3e12, 2.3e12, 2.3e12, 2.3e12 (from vibrations of 2.8, 2.9 and 5.6 THz at the site, and 3.6 and 5.5 THz across the saddle)", "note": "The barrier is under 3 kT from 400 °C in r²SCAN+rVV10 and RPBE. The motion is then no longer by separate hops, and the rate is only a scale.", "PBEsol": "2.0e9, 8.4e9, 4.2e10, 1.0e11", "r²SCAN+rVV10": "8.6e9, 2.7e10, 9.6e10, 2.0e11", "RPBE": "1.1e10, 3.1e10, 1.1e11, 2.1e11", "fastest_over_slowest": "5.1, 3.7, 2.5, 2.1"}, "hopping along the step's foot": {"prefactor": "3.1e12, 3.1e12, 3.1e12, 3.1e12 (from vibrations of 3.0, 3.0 and 4.8 THz at the site, and 2.7 and 5.1 THz across the saddle)", "PBEsol": "5.4e-2, 3.2e1, 4.5e4, 2.5e6", "r²SCAN+rVV10": "2.4e-1, 1.0e2, 1.0e5, 4.8e6", "RPBE": "9.3e-1, 3.1e2, 2.3e5, 8.8e6", "fastest_over_slowest": "17, 9.7, 5, 3.5"}, "descending by a hop": {"prefactor": "2.1e12, 2.1e12, 2.1e12, 2.1e12 (from vibrations of 2.8, 2.8 and 5.4 THz at the site, and 4.0 and 5.2 THz across the saddle)", "PBEsol": "4.5e-7, 2.5e-3, 4.8e1, 1.1e4", "r²SCAN+rVV10": "1.6e-7, 1.1e-3, 2.6e1, 7.1e3", "RPBE": "8.1e-6, 2.5e-2, 2.5e2, 4.0e4", "fastest_over_slowest": "51, 23, 9.4, 5.7"}, "descending by exchange": {"prefactor": "2.3e12, 2.3e12, 2.3e12, 2.3e12 (assumed to be that for hopping on the terrace, so these rates may be tenfold off or more)", "note": "The barrier is under 3 kT from 25 °C in r²SCAN+rVV10 and RPBE, and from 250 °C in PBEsol. The motion is then no longer by separate hops, and the rate is only a scale.", "PBEsol": "1.6e10, 4.4e10, 1.4e11, 2.6e11", "r²SCAN+rVV10": "6.8e11, 8.7e11, 1.2e12, 1.3e12", "RPBE": "7.3e11, 9.2e11, 1.2e12, 1.4e12", "fastest_over_slowest": "45, 21, 8.8, 5.4"}}, "sites_and_saddles_in_PBEsol": {"terrace site": {"nearest_neighbours_A": "3 Pt at 2.44", "distance_beyond_the_edge's_row_A": -3.01, "height_over_the_edge's_row_A": 1.99, "most_displaced_atom_of_the_slab": "Pt, by 0.19 Å", "adatom's_Bader_charge_e": 1.5, "adatom's_Hirshfeld_moment_muB": 0.0, "change_in_the_work_function_eV": -1.23, "atoms_around_the_adatom_A": "Hf 0.00 0.00 0.00; Pt 1.49 -1.15 -1.55; Pt -1.49 -1.15 -1.55; Pt 0.00 1.30 -2.06; Pt 0.00 -3.41 -1.33; Pt -2.79 1.20 -2.09; Pt 2.79 1.20 -2.09; Pt 0.00 -0.89 -3.99"}, "saddle on the terrace": {"energy_over_the_terrace_site_eV": 0.181, "nearest_neighbours_A": "2 Pt at 2.40, 1 Pt at 2.64", "distance_beyond_the_edge's_row_A": -3.52, "height_over_the_edge's_row_A": 1.94, "most_displaced_atom_of_the_slab": "Pt, by 0.29 Å", "adatom's_Bader_charge_e": 1.53, "adatom's_Hirshfeld_moment_muB": 0.0, "change_in_the_work_function_eV": -1.15, "adatom's_rough_share_of_the_motion_along_the_path": 0.74, "atoms_around_the_adatom_A": "Hf 0.00 0.00 0.00; Pt -0.62 -1.79 -1.46; Pt 1.00 0.86 -2.01; Pt -1.85 0.70 -1.75; Pt 2.20 -1.51 -1.35; Pt -0.49 3.04 -2.41; Pt -3.33 -1.62 -1.51; Pt 0.88 -1.37 -3.84"}, "site at the brink": {"energy_over_the_terrace_site_eV": -0.01, "nearest_neighbours_A": "1 Pt at 2.44, 2 Pt at 2.45", "distance_beyond_the_edge's_row_A": -0.62, "height_over_the_edge's_row_A": 1.87, "most_displaced_atom_of_the_slab": "Pt, by 0.22 Å", "adatom's_Bader_charge_e": 1.45, "adatom's_Hirshfeld_moment_muB": 0.0, "change_in_the_work_function_eV": -1.23, "atoms_around_the_adatom_A": "Hf 0.00 0.00 0.00; Pt 0.00 1.39 -2.01; Pt 1.49 -1.12 -1.59; Pt -1.49 -1.12 -1.59; Pt -2.77 1.28 -2.00; Pt 2.77 1.28 -2.00; Pt 0.00 -0.93 -3.90"}, "saddle of the descent by a hop": {"energy_over_the_terrace_site_eV": 1.094, "nearest_neighbours_A": "2 Pt at 2.35", "distance_beyond_the_edge's_row_A": 0.95, "height_over_the_edge's_row_A": 1.6, "most_displaced_atom_of_the_slab": "Pt, by 0.25 Å", "adatom's_Bader_charge_e": 1.33, "adatom's_Hirshfeld_moment_muB": 0.0, "change_in_the_work_function_eV": -1.24, "adatom's_rough_share_of_the_motion_along_the_path": 0.9, "atoms_around_the_adatom_A": "Hf 0.00 0.00 0.00; Pt 1.59 0.50 -1.66; Pt -1.59 0.50 -1.66; Pt 0.00 2.79 -2.03; Pt 1.39 -1.69 -3.28; Pt -1.38 -1.69 -3.28; Pt 0.00 0.63 -3.91"}, "saddle of the descent by exchange": {"energy_over_the_terrace_site_eV": 0.119, "nearest_neighbours_A": "1 Pt at 2.39, 1 Pt at 2.45, 1 Pt at 2.66, 1 Pt at 2.73", "distance_beyond_the_edge's_row_A": -0.66, "height_over_the_edge's_row_A": 1.55, "most_displaced_atom_of_the_slab": "Pt, by 1.02 Å, with its neighbours 1 Hf at 2.39 Å", "adatom's_Bader_charge_e": 1.55, "adatom's_Hirshfeld_moment_muB": 0.0, "change_in_the_work_function_eV": -1.01, "adatom's_rough_share_of_the_motion_along_the_path": 0.31, "atoms_around_the_adatom_A": "Hf 0.00 0.00 0.00; Pt -1.06 -1.80 -1.17; Pt 0.89 1.42 -1.78; Pt 2.14 -0.96 -1.25; Pt -1.86 1.23 -1.58; Pt 0.80 -0.92 -3.53; Pt -3.50 -1.00 -1.30; Pt -1.92 -0.91 -3.58"}, "site at the step's foot": {"energy_over_the_terrace_site_eV": -1.559, "nearest_neighbours_A": "2 Pt at 2.54, 2 Pt at 2.64, 1 Pt at 2.70", "distance_beyond_the_edge's_row_A": 2.4, "height_over_the_edge's_row_A": 0.03, "most_displaced_atom_of_the_slab": "Pt, by 0.22 Å", "adatom's_Bader_charge_e": 1.67, "adatom's_Hirshfeld_moment_muB": 0.0, "change_in_the_work_function_eV": -0.66, "atoms_around_the_adatom_A": "Hf 0.00 0.00 0.00; Pt 1.46 0.02 -2.08; Pt -1.46 0.02 -2.08; Pt 1.40 2.20 -0.42; Pt -1.40 2.20 -0.42; Pt 0.00 -2.25 -1.49; Pt 0.00 2.40 -2.75; Pt 2.79 -2.30 -1.67; Pt -2.79 -2.30 -1.67"}, "saddle along the step's foot": {"energy_over_the_terrace_site_eV": -0.744, "nearest_neighbours_A": "1 Pt at 2.43, 1 Pt at 2.60, 1 Pt at 2.61, 1 Pt at 2.69", "distance_beyond_the_edge's_row_A": 3.01, "height_over_the_edge's_row_A": -0.11, "most_displaced_atom_of_the_slab": "Pt, by 0.32 Å", "adatom's_Bader_charge_e": 1.67, "adatom's_Hirshfeld_moment_muB": 0.0, "change_in_the_work_function_eV": -0.68, "adatom's_rough_share_of_the_motion_along_the_path": 0.78, "atoms_around_the_adatom_A": "Hf 0.00 0.00 0.00; Pt -0.01 0.70 -2.33; Pt 1.40 -1.63 -1.47; Pt -1.41 -1.62 -1.47; Pt -0.01 2.66 -0.41; Pt 2.80 0.65 -2.00; Pt -2.81 0.65 -2.00; Pt 2.76 2.86 -0.45; Pt -2.78 2.86 -0.45; Pt -0.01 -3.97 -1.23"}, "rearranged structure": {"energy_over_the_terrace_site_eV": -1.757, "nearest_neighbours_A": "1 Pt at 2.63, 2 Pt at 2.69, 1 Pt at 2.74, 1 Pt at 2.78, 1 Pt at 2.81, 1 Pt at 2.82, 1 Pt at 2.83", "distance_beyond_the_edge's_row_A": 0.22, "height_over_the_edge's_row_A": 0.09, "most_displaced_atom_of_the_slab": "Pt, by 2.81 Å, with its neighbours 1 Pt at 2.62, 1 Hf at 2.63, 1 Pt at 2.64, 1 Pt at 2.68 Å", "adatom's_Bader_charge_e": 1.79, "adatom's_Hirshfeld_moment_muB": 0.0, "change_in_the_work_function_eV": -0.35, "atoms_around_the_adatom_A": "Hf 0.00 0.00 0.00; Pt 1.47 -2.15 0.39; Pt 1.36 0.26 -2.30; Pt -1.37 0.26 -2.30; Pt -0.07 -2.10 -1.76; Pt 1.36 2.39 -0.44; Pt -1.36 2.42 -0.45; Pt -2.81 0.17 -0.08; Pt 2.83 0.12 -0.05; Pt -2.79 -2.08 -1.63; Pt 0.00 2.65 -2.83; Pt 2.87 -2.08 -1.82"}}, "clean_surface": {"work_function_eV": {"PBEsol": 5.7, "r²SCAN+rVV10": 5.69, "RPBE": 5.43}, "largest_Hirshfeld_moment_of_an_atom_muB": {"PBEsol": 0.0, "r²SCAN+rVV10": 0.25, "RPBE": 0.0}}, "free_atom": {"moment_muB": {"PBEsol": 2.0, "r²SCAN+rVV10": 2.0, "RPBE": 2.0}}, "notes_on_the_results": {"doubts": ["The search met a structure in which the atom has gone beneath the surface, or displaced or reacted with its atoms, and which is 0.20 eV lower in PBEsol. So any barriers are those of a metastable adatom. In PBEsol that structure is the exchange's end.", "The clean slab is magnetic in r²SCAN+rVV10 (up to 0.25 μB on an atom), but not in PBEsol and RPBE. That magnetism may be an error of the functional, which its values then carry."]}, "run_times": ["r²SCAN+rVV10 relaxation of a bulk metal in the DFT code (1 atoms): 10 s on 8 vCPUs (AMD EPYC).", "r²SCAN+rVV10 relaxation of a clean slab (80 atoms): 2,640 s on 16 vCPUs (AMD EPYC).", "PBEsol relaxation of a bulk metal in the DFT code (1 atoms): 7 s on 8 vCPUs (AMD EPYC).", "PBEsol relaxation of a clean slab, 2 runs (80 atoms): 131 to 319 s each on 16 vCPUs (AMD EPYC).", "search for sites and paths on the learned potential PET-MAD-S v1.6.0 (81 atoms): 563 s on 8 vCPUs (AMD EPYC).", "PBEsol single points that steer the search in the DFT code, 8 runs (81 atoms): 12 to 25 s each on one H100.", "search for sites and paths on the learned potential PET-OMAD-S v1.0.0, corrected to the DFT points so far, 3 runs (81 atoms): 123 to 358 s each on 8 vCPUs (AMD EPYC, Intel Xeon).", "PBEsol points that settle a minimum, and its search for lower states, in the DFT code, 4 runs (81 atoms): 30 to 69 s each on one H100.", "PBEsol points that settle a saddle, and its search for lower states, in the DFT code, 4 runs (81 atoms): 32 to 43 s each on one H100.", "PBEsol single point of a clean slab, with the search for lower states, in the DFT code (80 atoms): 296 s on 16 vCPUs (AMD EPYC).", "PBEsol states of a free atom in the DFT code (1 atoms): 22 s on 8 vCPUs (AMD EPYC).", "PBEsol single points for the adatom's vibrations in the DFT code, 6 runs (81 atoms): 22 to 40 s each on one H100.", "r²SCAN+rVV10 single point of a clean slab, with the search for lower states, in the DFT code (80 atoms): 978 s on 16 vCPUs (AMD EPYC).", "r²SCAN+rVV10 states of a free atom in the DFT code (1 atoms): 61 s on 8 vCPUs (AMD EPYC).", "r²SCAN+rVV10 points that settle a minimum, and its search for lower states, in the DFT code, 3 runs (81 atoms): 78 to 94 s each on one H100.", "r²SCAN+rVV10 points that settle a saddle, and its search for lower states, in the DFT code, 4 runs (81 atoms): 85 to 105 s each on one H100.", "RPBE relaxation of a bulk metal in the DFT code (1 atoms): 8 s on 8 vCPUs (AMD EPYC).", "RPBE relaxation of a clean slab, 2 runs (80 atoms): 104 to 449 s each on 16 vCPUs (AMD EPYC).", "RPBE single point of a clean slab, with the search for lower states, in the DFT code (80 atoms): 444 s on 16 vCPUs (AMD EPYC).", "RPBE states of a free atom in the DFT code (1 atoms): 27 s on 8 vCPUs (AMD EPYC).", "RPBE points that settle a minimum, and its search for lower states, in the DFT code, 3 runs (81 atoms): 33 to 36 s each on one H100.", "RPBE points that settle a saddle, and its search for lower states, in the DFT code, 4 runs (81 atoms): 34 to 54 s each on one H100."]}